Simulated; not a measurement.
{"material": "amorphous SiO₂/largely crystalline HfO₂ with an oxide layer of 75% Y and 25% Sr", "family": "dipole layers between amorphous silica and largely crystalline hafnia", "design": {"dopant": "Sr", "codopant": "Y", "share": 75}, "added_cations_1e14_per_cm2": {"Sr": 1.81, "Y": 5.44}, "method": "Learned potentials made this structure. NEP89 quenched the two films, and PET-MAD relaxed them, and then, with every mass set to 25 u, melted the middle of the stack at 5000 K, held it at 3200 K for 4.5 ps, cooled it to 1400 K in 9 ps and then to 100 K, and relaxed it. r²SCAN at 500 eV (PAW, Γ point, dipole correction) then relaxed it for up to 12 steps, towards 0.12 eV/Å. Atoms tagged 0 stayed where the potentials put them, and those tagged 2 moved as one body. The undoped stacks' and crystalline oxides' values were calculated beforehand in the DFT code, with the same PAW files. A threshold shift is the vacuum step of a blank, which is the same stack with a layer of HfO₂, less this stack's.", "check_against_measurements": "This method missed its check: for six elements, differences between mean shifts were 0.32 V off, where 0.25 was allowed and predicting no change gives 0.44. That supports a large change's direction, and not its size. The other quantities are unchecked. Measured with Sr alone, in other stacks: the most negative of five caps of unknown dose (Kirsch et al., Applied Physics Letters, 2008), whose shifts were 0.25 to 0.6 V in size (Sivasubramani et al., VLSI Symposium 2007). Measured with Y alone, in other stacks: −0.14 V for 0.1 nm of its oxide, and −0.22 V for 0.7 nm (Zheng et al., IEEE Transactions on Electron Devices, 2022).", "limits": "There is no silicon channel, gate metal or fixed charge, and the layer was put at the interface by hand. The potentials have no explicit long-range electrostatics. PET-MAD's energies favour large dipoles more than r²SCAN's do, so it probably exaggerates differences between layers. The slab's free faces can set its gap. The melt's height is fixed by an assumed volume for each oxide, which the added thickness mostly repeats.", "note": "This is one small glass. Its step scatters from glass to glass by 0.6 to 1.2 V, depending on the layer, so only the mean of many is a prediction. A state's shares are as the DFT code divides it among the atoms, and another division would give other shares.", "zero_of_the_shifts": "The blank only adds HfO₂ to HfO₂, which should shift nothing, yet its vacuum step lies 0.26 ± 0.05 V from that of the stack with no layer, for an unknown cause. So the zero of these shifts is unsure by about that much, and those from the blank were mostly more negative than the measured ones.", "threshold_shift_of_all_cells_V": {"mean": -0.587, "standard_error": 0.08, "cells": 128, "mean_from_the_stack_with_no_layer": -0.322}, "r2SCAN": {"vacuum_step_hafnia_less_silica_eV": -0.647, "slab_gap_eV": 4.079, "highest_filled_state_shares": {"O": 0.95, "Si": 0.0, "Hf": 0.04, "Y": 0.01, "Sr": 0.0}, "lowest_empty_state_shares": {"O": 0.62, "Si": 0.06, "Hf": 0.11, "Y": 0.11, "Sr": 0.09}, "threshold_shift_V": -1.194, "largest_force_left_eV_per_angstrom": 0.308, "dopants": {"Sr": {"effective_coordination_number": 3.99, "oxygen_bond_angstrom": 2.448, "share_of_its_oxygens_on_Si": 1.0, "share_of_its_oxygens_on_Hf": 0.14}, "Y": {"effective_coordination_number": 5.22, "oxygen_bond_angstrom": 2.235, "share_of_its_oxygens_on_Si": 0.48, "share_of_its_oxygens_on_Hf": 0.59}}, "Si_O_Si_bridges": 39, "oxygens_on_one_Si": 19, "O_O_bonds": 0}, "structure_from_the_learned_potentials": {"cell_angstrom": [10.5, 10.5, 30.0], "elements": "O Si O Si O O Si Si O Si O Si O O O O Si O O O O Si Si O O O Si O O O O O Si O O O O Si O O O O Si O O Si Si Si O O O Si O O Si O O O O O O Si Si O O O O O Si Si Si Si O Hf O O Hf O O O Hf Hf O O O Hf O Hf O Hf O O Hf O O O O Hf O O O O O Hf Hf O O Hf Hf O O Hf Hf O Hf O O Hf O O O O O O O O Hf O Hf O Hf O O O O O O Hf O O O Hf Hf Hf O Y Y O O Y O Y O Sr Sr O O O O O Y O Y", "tags": "0011100001111100010101111001100101010111011010111111001101100000000000111122222221121211112122221211111121212222222221211112222111221212111121111111111111111111111", "positions_angstrom": [[10.264, 2.8, 5.76], [2.263, 7.018, 7.305], [3.854, 6.523, 11.172], [8.859, 5.555, 15.818], [4.472, 1.185, 10.428], [3.798, 2.827, 8.55], [10.419, 5.594, 7.8], [8.931, 3.667, 6.269], [3.517, 6.931, 6.302], [8.364, 8.439, 15.513], [4.618, 3.882, 10.851], [3.747, 2.646, 10.172], [9.305, 2.495, 10.311], [6.225, 9.992, 11.274], [2.628, 7.058, 8.885], [5.298, 7.05, 8.126], [6.586, 6.3, 8.718], [5.695, 5.532, 15.323], [7.691, 7.498, 8.783], [8.946, 6.638, 11.023], [1.378, 5.684, 7.122], [9.066, 1.454, 17.365], [7.489, 1.934, 14.699], [6.831, 3.276, 14.028], [0.442, 0.314, 11.159], [4.754, 1.205, 6.608], [3.985, 2.627, 6.945], [4.058, 8.996, 10.243], [8.118, 5.423, 14.299], [5.816, 10.239, 8.579], [1.142, 0.468, 6.391], [9.276, 9.79, 15.436], [9.658, 3.0, 8.831], [1.783, 3.191, 15.696], [2.437, 2.69, 6.397], [8.169, 0.877, 13.58], [10.167, 6.987, 8.577], [5.068, 5.381, 11.237], [6.147, 1.118, 15.165], [8.523, 2.25, 15.891], [7.506, 3.908, 5.483], [1.649, 8.319, 10.891], [5.131, 10.224, 10.121], [3.308, 9.922, 7.701], [0.204, 1.279, 17.044], [5.055, 7.336, 6.538], [0.658, 9.518, 10.297], [9.072, 7.458, 9.658], [6.237, 5.817, 10.208], [5.949, 8.02, 18.706], [9.592, 8.946, 10.069], [0.93, 4.334, 14.91], [1.452, 8.335, 6.797], [1.031, 9.946, 8.797], [3.077, 7.705, 10.299], [2.332, 2.682, 10.869], [5.306, 8.948, 6.315], [9.408, 7.131, 15.609], [7.534, 8.157, 14.142], [5.923, 6.235, 5.673], [10.247, 4.506, 8.983], [1.723, 9.815, 7.376], [6.281, 4.722, 6.244], [6.855, 5.044, 7.734], [4.933, 3.802, 6.316], [8.547, 2.899, 7.652], [9.44, 5.187, 6.579], [0.447, 2.175, 8.246], [0.943, 2.064, 6.676], [4.836, 10.209, 7.273], [9.644, 10.484, 13.95], [6.515, 4.881, 14.104], [0.464, 2.565, 20.516], [2.238, 1.714, 16.979], [0.555, 6.413, 24.454], [0.55, 8.855, 24.515], [9.304, 2.467, 24.092], [2.3, 6.462, 22.495], [4.05, 6.412, 24.452], [2.302, 1.214, 22.511], [2.301, 7.708, 24.084], [4.068, 3.915, 18.982], [0.547, 7.786, 20.579], [9.301, 9.187, 22.702], [4.125, 2.9, 17.112], [5.804, 2.467, 24.093], [2.253, 2.756, 18.727], [5.76, 1.418, 20.437], [7.306, 8.384, 16.718], [2.251, 6.656, 20.324], [5.798, 6.466, 22.494], [7.571, 0.635, 17.447], [0.554, 5.049, 22.977], [2.302, 3.932, 22.696], [7.552, 8.855, 24.517], [0.552, 3.611, 24.511], [7.479, 0.091, 20.734], [9.301, 7.71, 24.085], [9.031, 2.785, 18.451], [4.298, 7.589, 16.678], [3.939, 7.824, 20.36], [7.589, 2.7, 20.62], [4.032, 0.144, 20.881], [7.54, 9.422, 18.958], [4.052, 10.301, 22.993], [0.582, 0.088, 20.898], [9.304, 6.462, 22.498], [9.214, 6.882, 20.404], [7.553, 10.303, 22.995], [5.803, 3.937, 22.698], [7.553, 1.169, 24.47], [2.302, 2.464, 24.093], [0.552, 10.301, 22.994], [9.306, 3.933, 22.694], [7.555, 5.049, 22.974], [0.555, 1.168, 24.47], [4.05, 8.853, 24.513], [9.269, 1.536, 20.475], [4.053, 1.167, 24.468], [7.759, 5.39, 16.967], [4.072, 5.282, 20.754], [5.975, 2.795, 18.725], [4.056, 2.614, 20.483], [5.803, 9.191, 22.706], [7.555, 3.612, 24.508], [5.802, 1.218, 22.511], [5.801, 7.709, 24.084], [9.13, 8.21, 18.779], [6.055, 6.72, 17.007], [2.254, 0.226, 18.742], [4.052, 5.048, 22.976], [2.301, 9.187, 22.702], [7.354, 5.345, 20.793], [9.303, 1.214, 22.512], [3.822, 0.352, 16.658], [7.55, 6.414, 24.448], [2.493, 5.316, 18.59], [2.274, 1.378, 20.42], [0.741, 5.266, 20.816], [5.58, 0.18, 18.785], [4.051, 3.61, 24.509], [7.545, 4.174, 19.142], [5.503, 1.387, 17.096], [5.708, 6.786, 20.407], [9.33, 0.322, 18.872], [0.494, 9.365, 19.051], [3.923, 9.187, 18.555], [9.639, 9.213, 12.943], [2.031, 7.903, 18.372], [0.475, 4.085, 18.996], [0.374, 4.017, 13.445], [2.482, 6.525, 16.749], [5.817, 5.363, 12.708], [8.404, 0.38, 10.928], [5.847, 9.735, 13.602], [5.699, 5.428, 18.643], [1.684, 5.777, 14.953], [7.462, 7.923, 20.644], [10.157, 4.635, 16.025], [0.298, 1.036, 13.821], [0.589, 2.346, 11.981], [9.22, 5.38, 19.082], [9.258, 7.109, 13.015]]}, "structure_after_r2SCAN": {"cell_angstrom": [10.5, 10.5, 30.0], "elements": "O Si O Si O O Si Si O Si O Si O O O O Si O O O O Si Si O O O Si O O O O O Si O O O O Si O O O O Si O O Si Si Si O O O Si O O Si O O O O O O Si Si O O O O O Si Si Si Si O Hf O O Hf O O O Hf Hf O O O Hf O Hf O Hf O O Hf O O O O Hf O O O O O Hf Hf O O Hf Hf O O Hf Hf O Hf O O Hf O O O O O O O O Hf O Hf O Hf O O O O O O Hf O O O Hf Hf Hf O Y Y O O Y O Y O Sr Sr O O O O O Y O Y", "tags": "0011100001111100010101111001100101010111011010111111001101100000000000111122222221121211112122221211111121212222222221211112222111221212111121111111111111111111111", "positions_angstrom": [[10.264, 2.8, 5.76], [2.263, 7.018, 7.305], [3.773, 6.553, 11.144], [8.376, 5.609, 15.739], [4.392, 1.181, 10.403], [3.798, 2.827, 8.55], [10.419, 5.594, 7.8], [8.931, 3.667, 6.269], [3.517, 6.931, 6.302], [7.973, 8.453, 15.222], [4.499, 3.897, 10.812], [3.67, 2.639, 10.16], [9.294, 2.445, 10.283], [6.141, 9.991, 11.282], [2.628, 7.058, 8.885], [5.298, 7.05, 8.126], [6.586, 6.3, 8.718], [5.296, 5.18, 15.036], [7.691, 7.498, 8.783], [8.973, 6.572, 10.989], [1.378, 5.684, 7.122], [8.462, 1.45, 16.978], [7.239, 1.837, 14.248], [6.664, 3.182, 13.496], [0.358, 0.268, 11.199], [4.754, 1.205, 6.608], [3.985, 2.627, 6.945], [4.011, 9.016, 10.229], [7.804, 5.409, 14.196], [5.816, 10.239, 8.579], [1.142, 0.468, 6.391], [8.948, 9.781, 15.419], [9.658, 3.0, 8.831], [1.363, 3.541, 15.345], [2.437, 2.69, 6.397], [8.355, 0.887, 13.388], [10.167, 6.987, 8.577], [4.961, 5.396, 11.138], [5.87, 0.986, 14.571], [7.986, 2.324, 15.578], [7.506, 3.908, 5.483], [1.617, 8.332, 10.887], [5.087, 10.241, 10.11], [3.308, 9.922, 7.701], [-0.381, 1.52, 16.678], [5.055, 7.336, 6.538], [0.612, 9.504, 10.29], [9.069, 7.428, 9.662], [6.176, 5.788, 10.161], [5.277, 7.992, 18.122], [9.562, 8.93, 10.077], [0.19, 4.332, 14.595], [1.452, 8.335, 6.797], [1.031, 9.946, 8.797], [3.03, 7.733, 10.28], [2.242, 2.666, 10.851], [5.306, 8.948, 6.315], [8.94, 7.158, 15.614], [7.522, 8.202, 13.693], [5.923, 6.235, 5.673], [10.247, 4.506, 8.983], [1.723, 9.815, 7.376], [6.281, 4.722, 6.244], [6.855, 5.044, 7.734], [4.933, 3.802, 6.316], [8.547, 2.899, 7.652], [9.44, 5.187, 6.579], [0.447, 2.175, 8.246], [0.943, 2.064, 6.676], [4.836, 10.209, 7.273], [9.705, 10.43, 14.032], [6.3, 4.742, 13.857], [-0.163, 2.482, 19.96], [1.634, 1.662, 16.308], [-0.125, 6.364, 23.892], [-0.131, 8.806, 23.953], [8.624, 2.418, 23.53], [1.62, 6.413, 21.933], [3.37, 6.363, 23.89], [1.621, 1.165, 21.949], [1.62, 7.659, 23.522], [3.403, 3.838, 18.408], [-0.127, 7.692, 19.936], [8.621, 9.138, 22.14], [3.528, 2.784, 16.529], [5.123, 2.418, 23.531], [1.665, 2.678, 18.143], [5.086, 1.398, 19.881], [6.579, 8.369, 16.035], [1.57, 6.537, 19.779], [5.118, 6.417, 21.932], [6.94, 0.633, 16.98], [-0.126, 5.0, 22.415], [1.621, 3.883, 22.134], [6.872, 8.806, 23.955], [-0.128, 3.562, 23.949], [6.818, 0.065, 20.173], [8.621, 7.661, 23.523], [8.341, 2.756, 18.068], [3.637, 7.378, 16.01], [3.222, 7.78, 19.722], [6.89, 2.66, 20.154], [3.356, 0.095, 20.308], [6.823, 9.414, 18.451], [3.371, 10.252, 22.431], [-0.062, -0.001, 20.319], [8.624, 6.413, 21.936], [8.491, 6.878, 19.866], [6.873, 10.254, 22.433], [5.123, 3.888, 22.136], [6.873, 1.12, 23.908], [1.622, 2.415, 23.531], [-0.129, 10.252, 22.432], [8.625, 3.884, 22.132], [6.875, 5.0, 22.412], [-0.125, 1.118, 23.908], [3.37, 8.804, 23.951], [8.615, 1.515, 19.947], [3.373, 1.118, 23.906], [7.171, 5.405, 16.747], [3.392, 5.239, 20.213], [5.334, 2.769, 18.178], [3.4, 2.577, 19.94], [5.123, 9.142, 22.144], [6.875, 3.562, 23.946], [5.122, 1.169, 21.949], [5.121, 7.66, 23.522], [8.393, 8.193, 18.228], [5.399, 6.634, 16.518], [1.613, 0.165, 18.095], [3.371, 4.999, 22.414], [1.62, 9.138, 22.14], [6.665, 5.354, 20.263], [8.622, 1.164, 21.95], [3.296, 0.273, 16.007], [6.87, 6.365, 23.886], [1.847, 5.275, 18.02], [1.621, 1.295, 19.827], [0.176, 5.134, 20.274], [4.898, 0.152, 18.21], [3.371, 3.561, 23.947], [6.874, 4.146, 18.678], [4.94, 1.329, 16.495], [4.981, 6.766, 19.861], [8.728, 0.304, 18.326], [-0.167, 9.288, 18.439], [3.244, 9.131, 17.902], [9.96, 9.113, 13.139], [1.342, 7.875, 17.62], [-0.149, 3.972, 18.399], [-0.42, 3.698, 13.284], [1.75, 6.414, 16.156], [5.679, 5.474, 12.569], [8.29, 0.352, 10.869], [5.391, 9.316, 13.462], [4.983, 5.398, 18.137], [0.574, 5.911, 14.263], [6.731, 7.921, 20.108], [9.675, 4.659, 15.949], [0.468, 0.915, 14.155], [0.494, 2.264, 11.936], [8.623, 5.297, 18.693], [9.366, 7.034, 12.999]]}, "run_times": ["melt and quench of 2 cells with the learned potential PET-MAD, 64 runs (163 atoms): 2,223 to 6,086 s each on 4 vCPUs (AMD EPYC, Intel Xeon).", "r²SCAN relaxation, 128 runs (163 atoms): 107 to 1,267 s each on 16 vCPUs (AMD EPYC, Intel Xeon).", "HSE06 single point, 4 runs (163 atoms): 440 to 743 s each on 16 vCPUs (AMD EPYC)."]}